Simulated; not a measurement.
{"formula": "Cr0.75Ni0.25Si", "space_group": "P2_13", "property": "random alloy", "of": {"alloy": "Cr1-xNixSi", "x": 0.25}, "method": {"name": "r²SCAN on a special quasirandom cell of 64 atoms, at 0 K and without the entropy of mixing", "program": "The DFT code, and icet 4.0 for the arrangement", "known_error": "We have no test on such alloys, and in our tests on eight alloys of two metals, the mixing energy missed the measured or fitted one by 17 meV per atom on average, and by 48 in Cu–Au."}, "notes": ["In our tests on metals, r²SCAN made strong magnets' moments 14% too large on average, and gave moments to many that have no magnetic order, which can also shift a mixing energy.", "r²SCAN puts the magnetic metals Cr, Fe and Co too low in energy beside many of their compounds, so one that has been made can seem unstable, most of all where that element is among its competing phases. In our tests, the formation energies of CoSb, Co₂P, Zr₂Co, HfCo₂, FeGe, FeSi and Cr₃Si lay about 0.1 to 0.2 eV per atom above measured ones, but those of Pt's alloys with Cr or Fe (CrPt₃, FePt, FePt₃ and Fe₃Pt) lay about as far below."], "values": {"mixing_energy_meV_per_atom": -1.3, "interaction_parameter_eV_per_shared_site": -0.014, "formation_energy_eV_per_atom": -0.219, "net_spin_moment_μB_per_atom": 0.16, "mean_sizes_of_spin_moments_in_atomic_spheres_μB": {"Cr": 1.33}, "density_g_per_cm3": 5.68, "volume_Å3_per_atom": 11.94, "volume_above_vegards_law_percent": -0.6}, "structure": {"cell": {"a": 4.572}, "sites": [[{"Cr": 0.75, "Ni": 0.25}, "4a", 0.1108, 0.1108, 0.1108], ["Si", "4a", 0.4042, 0.4042, 0.4042]], "relaxed_in": "r²SCAN", "starting_structure": "one between the relaxed CrSi and NiSi, both begun in the structure of CrSi, which is a measured one from the Crystallography Open Database"}, "ground_state": {"method": "r²SCAN", "program": "dft", "energy_above_hull_meV_per_atom": 100}, "notes_on_the_results": {"notes": ["Among measured and predicted phases the hull is of CrSi2 (I4/mmm), CrNiSi (Pnma) and Cr5Si3 (P6_3/mcm), and lies 101 meV per atom below the end members in this structure, from which the mixing energy is taken.", "The mixing energy takes the end members on the cell's own k-points, and would be −1.3 meV per atom with them on their usual meshes. In our tests on small cells of metals, the k-points left errors of up to 4 meV per atom in the mixing energy.", "The cell's spins were started in the ferrimagnetic order that was found for CrSi. No other start was tried, so a lower state may exist, and a real alloy's spins may be disordered. The mixing energy is taken from each end member's own lowest state, which for NiSi has no moments.", "Of its spins, 6 of the 24 on Cr ended against the net moment, and 2 of the 24 on Cr had turned over.", "The structure is the supercell's average, in CrSi's symmetry, and the atoms lie up to 0.11 Å from its sites. A learned potential took the relaxation's first steps, and DFT finished it.", "The formation energy is relative to antiferromagnetic bcc Cr, ferromagnetic fcc Ni and diamond Si.", "The CrSi₂ on the hull lies 21 meV per atom below a measured form, which is in space group P6_422 (COD 1532201).", "The Cr₅Si₃ on the hull lies 29 meV per atom below a measured form, which is in space group I4/mcm (COD 1527284)."]}, "run_times": {"this_property": ["r²SCAN single point, 20 runs: from 6 s (8 atoms, 5×5×5 k-mesh, spin-polarised) to 39 s (16 atoms, 216 k-points, spin-polarised, light settings) on 4 vCPUs, summing to 7.3 min.", "r²SCAN single point, 2 runs (spin-polarised): 19 s (16 atoms, 448 k-points) and 21 s (8 atoms, 1,024 k-points) on 16 vCPUs (Intel Xeon).", "r²SCAN single point, 2 runs (16 atoms, 512 k-points, spin-polarised): 4 s each on one H100 GPU.", "r²SCAN relaxation, 4 runs (spin-polarised): from 21 s to 83 s (both of those: 8 atoms, 432 k-points, 6 steps) on 4 vCPUs, summing to 3.6 min.", "r²SCAN relaxation (16 atoms, 196 k-points, spin-polarised, 7 steps): 5 s on one H100 GPU.", "r²SCAN relaxation, 3 runs (spin-polarised): from 34 s (8 atoms, 432 k-points, 7 steps) to 1.8 min (16 atoms, 196 k-points, 7 steps) on 16 vCPUs, summing to 3.0 min.", "r²SCAN single point with band energies (8 atoms, 1,024 k-points, bands at 342 k-points, spin-polarised): 56 s on 4 vCPUs (AMD EPYC 9R45).", "The learned potential PET-OMat, first guess at the structure, which DFT may not use (8 atoms): 8 s on 4 vCPUs (AMD EPYC).", "r²SCAN single point, 5 runs (8 atoms): from 6 s (5×5×5 k-mesh, spin-polarised) to 14 s (500 k-points, spin-polarised, light settings) on 4 vCPUs (AMD EPYC), summing to 50 s.", "r²SCAN single point, 3 runs: from 12 s (8 atoms, 1,200 k-points) to 8.0 min (64 atoms, 150 k-points, spin-polarised) on 16 vCPUs (AMD EPYC), summing to 8.8 min.", "r²SCAN relaxation (8 atoms, 432 k-points, 6 steps): 12 s on 4 vCPUs (AMD EPYC).", "r²SCAN relaxation (64 atoms, 4×4×4 k-mesh, spin-polarised, 7 steps): 15 min on 16 vCPUs (AMD EPYC).", "r²SCAN single point with band energies (8 atoms, 500 k-points, bands at 162 k-points): 16 s on 4 vCPUs (AMD EPYC).", "The learned potential PET-OMat, relaxations of the shaken end members, with the choice of their supercell (64 atoms): 23 s on 4 vCPUs (AMD EPYC).", "icet and the learned potential PET-OMat, search for a special quasirandom structure, and its relaxation to start DFT from (64 atoms): 28 s on 4 vCPUs (AMD EPYC).", "r²SCAN relaxation, unconverged (64 atoms, 4×4×4 k-mesh, spin-polarised, 6 steps): 23 min on 16 vCPUs (AMD EPYC).", "Together these used 14 vCPU-hours and 13 s of an H100.", "Its runs, timed or not, include those on its pure end members."]}}